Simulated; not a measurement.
{"formula": "Hg3AsS4Br", "space_group": "P6_3mc", "property": "relaxed structure and ground state", "method": {"name": "revPBE+D3", "program": "dft", "in_general": "The crystal is relaxed with density functional theory in a plane-wave PAW code, using revPBE+D3, with spin. That is revPBE, a GGA functional, with the D3(BJ) correction for dispersion forces. DFT starts from a learned potential's guess (PET-MAD or PET-OMat) where that lies near the starting structure, and from the starting structure too where the guess goes far. A few collinear magnetic orders are tried wherever a moment survives, and the relaxation keeps the starting symmetry unless such an order lowers it. All this is at 0 K, for perfectly ordered crystals, without zero-point energy, spin–orbit coupling or a Hubbard U."}, "values": {"volume_Å3_per_atom": 24.13, "density_g_per_cm3": 6.76, "formation_energy_eV_per_atom": -0.219, "band_gap_eV": 1.41, "least_direct_gap_eV": 1.68, "magnetic_order": "none"}, "structure": {"cell": {"a": 7.5, "c": 8.917}, "sites": [["Hg", "6c", 0.4957, 0.5043, 0], ["As", "2a", 0, 0, 0.0205], ["S", "2b", "1/3", "2/3", 0.1466], ["S", "6c", 0.1479, 0.8521, 0.3788], ["Br", "2b", "1/3", "2/3", 0.7241]], "relaxed_in": "revPBE+D3", "starting_structure": "a measured one from the Crystallography Open Database", "before_relaxation": {"space_group": "P6_3mc", "cell": {"a": 7.43, "c": 9.364}, "sites": [["Hg", "6c", 0.4954, 0.5046, 0], ["As", "2a", 0, 0, 0.018], ["S", "2b", "1/3", "2/3", 0.137], ["S", "6c", 0.1488, 0.8512, 0.3852], ["Br", "2b", "1/3", "2/3", 0.7216]]}}, "measured": ["Measured at an unlisted temperature: a = 7.430 Å and c = 9.364 Å (Inorganic Chemistry, 2000; COD 4321634). The relaxed volume is 3.0% smaller. In the measured cell, the relaxed fractional coordinates put every atom within 0.10 Å of its measured place."], "notes_on_the_results": {"notes": ["Relaxed Hg₃AsS₄Br: space group P6_3mc, 18 atoms in the primitive cell, 24.13 Å³ per atom, 6.76 g/cm³", "Neighbours: Hg has 3 S (1 at 2.48 and 2 at 2.56 Å) and 2 Br at 2.99 and 3.24 Å [distorted HgS₃Br₂ trigonal bipyramid]. As has 3 S at 2.30 Å [AsS₃ trigonal pyramid]. S1 has 3 Hg at 2.48 Å. S2 has 1 As at 2.30 Å and 2 Hg at 2.56 Å. Br has 6 Hg (3 at 2.99 and 3 at 3.24 Å). The shortest Hg–Hg distance is 3.65 Å.", "Formation energy: −0.219 eV per atom, from bcc Hg (space group Im-3m; revPBE+D3 puts this form 12 meV per atom lower than α-Hg), grey As (space group R-3m), orthorhombic S₈ (space group Fddd) and solid Br₂ (space group Cmce).", "Magnetism: no moments survive from a start with parallel spins.", "Band gap (revPBE+D3): 1.41 eV, indirect, from a point near k = (0.28, 0.17, 0) to a point near k = (0, 0, 0.27). The least direct gap is 1.68 eV, at Γ. Here k is in the reciprocal axes of the conventional cell."]}, "run_times": {"this_calculation": ["The learned potential PET-MAD, first guess at the structure, which DFT may not use (18 atoms): 10 s on 4 vCPUs (AMD EPYC).", "revPBE+D3 single point (18 atoms, 3×3×3 k-mesh, spin-polarised): 23 s on 4 vCPUs (AMD EPYC).", "revPBE+D3 relaxation, 2 runs (18 atoms, 3×3×3 k-mesh): 12 s (2 steps) and 40 s (7 steps) on 4 vCPUs.", "revPBE+D3 relaxation (18 atoms, 5×5×5 k-mesh, 2 steps): 8 s on 16 vCPUs (AMD EPYC).", "revPBE+D3 single point with band energies, 3 runs (18 atoms, 3×3×3 k-mesh): from 26 s (bands at 20 k-points) to 34 s (bands at 28 k-points) on 4 vCPUs, summing to 93 s.", "s-dftd3, D3 dispersion energies at several volumes (18 atoms): 2 s on 4 vCPUs (AMD EPYC).", "Together these used 14 vCPU-minutes."]}}